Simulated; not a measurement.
{"formula": "La6BiAs3P2", "space_group": "C2/m", "property": "optical response and colour of a metal", "method": {"name": "r²SCAN+rVV10", "program": "dft", "known_error": "In our tests on 21 metals, its reflectance near 633 nm missed the measured one by 4 percentage points in the median, but by 19 to 28 in copper, TiN and AuAl₂, and in an earlier test by 38 in VN."}, "notes": ["The spectrum is that of independent particles, without local fields or spin–orbit coupling. The free electrons' damping isn't calculated, but taken as 0.1 eV. The transitions between bands are smeared by 0.1 eV, and their lifetimes, which would smooth peaks and dips, are left out.", "A reflectance is a flat surface's at normal incidence, and the colour is that of its mirror reflection in daylight. They and ε are means over polarisations. The film is free-standing and has that mean ε, and the sunlight is AM1.5G. The sphere is far smaller than the wavelength, and a value for a range is a mean over photon energy. The dip is the lowest clear local minimum from 390 to 750 nm, and its place is only rough.", "r²SCAN+rVV10 misplaces the f levels of La, so the transitions from or to them are unreliable."], "caution": "Some of these results are doubtful; see the notes after them.", "structure": {"cell": {"a": 19.126, "b": 4.384, "c": 8.804, "beta": 103.16}, "sites": [["La", "4i", 0.1689, 0, 0.5803], ["La", "4i", 0.1726, 0, 0.0913], ["La", "4i", 0.4976, 0, 0.7347], ["Bi", "2a", 0, 0, 0], ["As", "2c", 0, 0, 0.5], ["As", "4i", 0.3347, 0, 0.1688], ["P", "4i", 0.3318, 0, 0.6639]], "relaxed_in": "r²SCAN+rVV10", "starting_structure": "a calculated one from the Alexandria database"}, "values": {"unscreened_plasma_energy_of_free_electrons_eV": null, "polarisation_of_plasmon_and_onset": "none, as they are those of the mean ε", "lowest_plasmon_eV": null, "interband_onset_eV": null, "reflectance_percent": {"450 nm": 33, "550 nm": 31, "633 nm": 33, "650 nm": 34}, "permittivity_at_633_nm": {"ε1": 7.9, "ε2": 8.2}, "dip_in_reflectance": {"wavelength_nm": 530, "reflectance_percent": 31}, "interband_ε2": {"0.5 eV": 7.6, "0.75 eV": 11, "1 eV": 10, "1.25 eV": 9.2, "1.5 eV": 9.0, "2 eV": 8.1, "3 eV": 8.9, "5 eV": 7.9}, "colour_CIELAB": {"L*": 63, "a*": 2, "b*": -2, "C*": 3}, "sunlight_absorbed_by_an_opaque_piece_percent": 65, "daylight_through_a_10_nm_film_percent": 47, "width_of_hyperbolic_range_eV": 0.0, "absorption_of_a_small_sphere_in_water_um2_per_um3": {"400 to 700 nm": 10, "700 to 1350 nm": 4.9}, "mean_interband_ε2_from_800_to_2500_nm": 9.7}, "ground_state": {"method": "r²SCAN+rVV10", "program": "dft", "energy_above_hull_meV_per_atom": 34, "magnetic_order": "none"}, "notes_on_the_results": {"notes": ["In this method it is a semimetal, whose few free carriers depend on how the Fermi level is smeared. Their plasma energy comes out about 0.9 eV (0.9 along b, 0.8 at 9° from c and 0.8 nearly perpendicular to the bc plane), which is too rough to count as a value, and the plasmon gets none either.", "Up to 8 eV, the mean ε₂ of the transitions between bands has local peaks of 11 at 0.8 eV, 11 at 4.2 eV and 9.6 at 6.0 eV. It is already over 1 at 0.3 eV, the lowest energy that is looked at, so no onset is given.", "The absorption of a small sphere of it in water has no strong, clear peak between 0.5 and 5 eV, but rises to 45 μm² per μm³ by 5 eV. The sphere's plasmon needs ε₁ near −3.5 and a small ε₂.", "The remaining notes are on the crystal's structure and ground state.", "Spin–orbit coupling takes the ground state's density of states at the Fermi level from 0.05 to 0.08 per eV per atom."]}, "run_times": {"this_property": ["r²SCAN+rVV10 single point with independent-particle optics (12 atoms, 200 k-points, 100-point k-mesh for the optics, 238 bands, k·p interpolation between the k-points): 99 s on 16 vCPUs (AMD EPYC)."]}}